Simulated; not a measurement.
{"formula": "Rb2TiF6", "space_group": "P6_3mc", "property": "lattice thermal conductivity", "of": {"temperature_K": 600}, "method": {"name": "the phonons' Boltzmann equation with three-phonon, four-phonon and isotope scattering, and wave-like tunnelling between branches, on forces from r²SCAN", "program": "The DFT code, phono3py 4.13 and FourPhonon 1.3, with our own scripts for the force constants", "known_error": "In our tests near 300 K, some in PBEsol, crystals that were too anharmonic for this method or had imaginary modes came out at 0.3 to 4 times the measured value."}, "notes": ["The crystal is taken as perfectly ordered, and any mixing of its elements on one kind of site, as in a solid solution, would usually lower the conductivity, and greatly if their masses differ widely.", "An element's sites are numbered in the order in which the structure lists them.", "Wavevectors q are in the reciprocal axes of the conventional cell.", "The remaining notes are on the crystal's structure and ground state.", "The gap of a halide in r²SCAN is typically 25 to 35% too narrow, by our tests."], "caution": "Some of these results are doubtful; see the notes after them.", "values": {"conductivity_W_per_m_K": null}, "structure": {"cell": {"a": 5.999, "c": 9.617}, "sites": [["Rb", "2a", 0, 0, 0], ["Rb", "2b", "1/3", "2/3", 0.2256], ["Ti", "2b", "1/3", "2/3", 0.8399], ["F", "6c", 0.1818, 0.8182, 0.7347], ["F", "6c", 0.4787, 0.5213, 0.9556]], "relaxed_in": "r²SCAN", "starting_structure": "a calculated one from the Materials Cloud three-dimensional crystals database, as copied in the data set Massive Atomic Diversity"}, "ground_state": {"method": "r²SCAN", "program": "dft", "energy_above_hull_meV_per_atom": 8, "magnetic_order": "none"}, "notes_on_the_results": {"notes": ["The conductivity isn't settled, since in displacements as large as thermal motion's at 600 K the cubic forces are 31.2% of the harmonic ones, and we trust force constants of the lattice at rest only up to 30%. The fitted force constants give no imaginary phonon.", "Its phonons' widths are on average 34.3% of their frequencies, counting none as over 100%, where we trust this perturbation theory only up to 8%. Without four-phonon scattering, whose calculated rates are unsure once they are so high, the mean width would be 7.5%. The solution itself came to 0.56 W/(m K), as a mean over directions. That and the figures below may be far off, and count as no values. In our tests, crystals that were too anharmonic mostly came out at 0.4 to 0.9 times their measured conductivities, but CuI at 4 times. The force constants were fitted to the forces in 78 randomly displaced supercells, with Born charges found by perturbation theory with r²SCAN.", "By direction, the solution came to 0.57 W/(m K) in the plane of a and b, and 0.54 along c.", "The heat capacity is 2.38 MJ/(m³ K). In displacements as large as classical thermal motion's, the cubic forces are 31% of the harmonic ones. The strongest bonds set that figure, which says little of a loosely held atom. Over all the modes, most of which carry little heat, the phonons' widths are on average 34.3% of their frequencies, and would be 7.5% without four-phonon scattering. Four-phonon collisions make 37% of the scattering of those that carry the heat.", "Half of the heat is carried by phonons below 38 cm⁻¹, and nine tenths below 124, in a spectrum that reaches 655 and whose widest gap runs from 310 to 465. Half is carried by free paths of over 2.0 nm, in modes that hold 0.94% of the heat capacity. Half is carried by phonons that are faster than 1.7 km/s, and half by those that live longer than 1.2 ps. These medians follow whichever modes still carry the heat, so more scattering can raise them.", "By frequency, in steps of 100 cm⁻¹ from zero, the shares of the heat are 87, 4, 2, 0, 1 and 3%, with 4% above 600. By branch, counted from the lowest at each wavevector, the first 6 carry 20, 23, 26, 6, 8 and 1%, and the other 48 together 16%.", "These are the 8 modes with the largest shares of the heat on this mesh of 405 wavevectors, each with its number of equivalent wavevectors, its frequency, speed and lifetime, and their joint share: branch 3 at q = (1/9, 0, 0), ×6, 24 cm⁻¹, 3.3 km/s, 3.2 ps, 7.1%; branch 3 at q = (1/9, 0, 1/5), ×12, 32 cm⁻¹, 3.1 km/s, 1.4 ps, 5.1%; branch 1 at q = (1/9, 0, 1/5), ×12, 17 cm⁻¹, 1.7 km/s, 3.5 ps, 3.6%; branch 2 at q = (1/9, 0, 1/5), ×12, 18 cm⁻¹, 1.8 km/s, 3.1 ps, 3.4%; branch 2 at q = (1/9, 0, 0), ×6, 13 cm⁻¹, 1.8 km/s, 5.0 ps, 3.4%; branch 1 at q = (1/9, 0, 0), ×6, 13 cm⁻¹, 1.8 km/s, 3.9 ps, 2.6%; branch 5 at q = (1/9, 0, 2/5), ×12, 48 cm⁻¹, 2.7 km/s, 1.2 ps, 2.6%; branch 3 at q = (1/9, 1/9, 0), ×6, 40 cm⁻¹, 3.0 km/s, 1.7 ps, 2.5%. The modes nearest Γ also stand for the longer waves that the mesh misses, so their shares, and those of the lowest frequencies, depend on the mesh. The four-phonon rates are sampled at random, so the lifetime and share of a mode that is scattered mostly that way can be far off.", "It would be 34% higher without four-phonon scattering, the same with one isotope of each element, and the same by relaxation times. Tunnelling between modes gives 69% of it, or 0.39 W/(m K), which is left out of the shares of the heat above. Our own correction for the longest sound waves, which phono3py's mesh samples poorly, gives 4% of the conductivity. In grains of 100 nm, whose walls scatter every phonon, it is 0.56 W/(m K), or 100% as much. That includes 0.39 W/(m K) of tunnelling, which was calculated again with the walls' scattering added to the modes' widths. Of the heat in those grains, tunnelling aside, half is carried below 40 cm⁻¹ and nine tenths below 131, and the lowest three branches carry 68%. With tunnelling, the conductivity within such a grain is 0.57 W/(m K) along a, 0.57 along b and 0.54 along c. Tunnelling isn't calculated again for the mean values without four-phonon scattering and with one isotope of each element, but is held at 0.39 W/(m K).", "By the fitted force constants, the lowest optical mode at Γ is 49 cm⁻¹, moving the atoms mostly perpendicular to c, with 45% of its kinetic energy on Rb (34% on Rb2 and 11% on Rb1), 39% on F (23% on F1 and 15% on F2) and 16% on Ti; and the lowest mode of the waves that double the cell, at A, is 30 cm⁻¹, moving the atoms mostly perpendicular to c, with 51% of its kinetic energy on Rb (27% on Rb2 and 24% on Rb1), 35% on F (18% on F1 and 17% on F2) and 14% on Ti. Under 40 cm⁻¹ the fit can be off by tens of cm⁻¹, and can hide a weak instability. A mode can be low because its atoms are heavy, so these shares needn't show which atom is held most loosely.", "At 600 K its phonons are strongly damped. Heat then also shifts their frequencies, which is left out, and can change the value by a third or more.", "A separate calculation of its harmonic spectrum, by frozen waves, found no imaginary mode at its own wavevectors.", "The remaining notes are on the crystal's structure and ground state.", "The crystal lies 8 meV per atom above another structure of this formula, one built by analogy with a form of Rb₂HfF₆, in space group P-3m1."]}, "run_times": {"this_property": ["Drawing of randomly displaced supercells: 2 s on 4 vCPUs (Intel Xeon).", "r²SCAN single point, 76 runs: from 6 s (90 atoms, 2 k-points) to 55 s (90 atoms, 6 k-points) on 16 vCPUs, summing to 14 min.", "r²SCAN single point, 6 runs (54 atoms, 4 k-points): 15 to 19 s each on 4 vCPUs (AMD EPYC), summing to 1.7 min.", "r²SCAN DFPT permittivity and Born charges with their ground state (18 atoms, 48 k-points, further k-points of its own for the field's response): 11 s on 16 vCPUs (AMD EPYC).", "phono3py and FourPhonon, phonon Boltzmann transport with three-phonon scattering and randomly sampled four-phonon processes, after a fit of force constants to given forces (18 atoms, 405 three-phonon q-points): 2.7 min on 16 vCPUs (Intel Xeon).", "Together these used 4.7 vCPU-hours."]}}